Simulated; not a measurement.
{"formula": "Fr2Hg3Sn2S8", "space_group": "P-1", "property": "relaxed structure and formation energy", "method": {"name": "r²SCAN+rVV10", "program": "dft", "known_error": "On compounds with a large volume per atom in our tests, it missed measured formation enthalpies by 0.06 eV per atom and volumes by 1.7% on average."}, "notes": ["A learned potential took the relaxation's first steps, and DFT finished it. No distortion of lower symmetry was looked for, except any that an order of spins or orbitals brings, so the crystal may be unstable against one.", "The values with spin–orbit coupling rest on a further run, with no atom moved. All the others leave it out.", "The hull is built from a list of measured and predicted phases of these elements, in the same method. Most of those were relaxed by a learned potential and then loosely by DFT, which in a few left the potential's cell as it was.", "A label such as Hg1 counts that element's sites, in the structure's order.", "Our list of phases has no other structure of this formula, so none was compared.", "Nearly all the compounds of Fr from which the hull is built are copies of like elements' compounds, so a missing competing phase is likelier than usual.", "Francium has no stable isotope, so this crystal is radioactive.", "The gap in r²SCAN+rVV10 is typically 20 to 30% too narrow, by our tests."], "structure": {"cell": {"a": 6.842, "b": 7.913, "c": 9.216, "alpha": 107.56, "beta": 92.98, "gamma": 109.14}, "sites": [["Fr", "2i", 0.39, 0.5454, 0.7551], ["Hg", "1a", 0, 0, 0], ["Hg", "2i", 0.1669, 0.9138, 0.6194], ["Sn", "2i", 0.2424, 0.8352, 0.2395], ["S", "2i", -0.0081, 0.7007, 0.0003], ["S", "2i", 0.1709, 0.6381, 0.3968], ["S", "2i", 0.2222, 0.1353, 0.3867], ["S", "2i", 0.4262, 0.1282, 0.8481]], "relaxed_in": "r²SCAN+rVV10", "before_relaxation": {"source": "a guess, made by putting other elements into another crystal's structure, with its cell estimated from like compounds, by learned potentials and a fit to DFT's volumes", "space_group": "P-1", "cell": {"a": 6.894, "b": 8.076, "c": 9.468, "alpha": 108.14, "beta": 92.57, "gamma": 108.44}, "sites": [["Fr", "2i", 0.3895, 0.5415, 0.7559], ["Hg", "1a", 0, 0, 0], ["Hg", "2i", 0.1647, 0.9126, 0.6169], ["Sn", "2i", 0.2475, 0.8456, 0.2432], ["S", "2i", 0.0043, 0.7097, 0.0055], ["S", "2i", 0.1657, 0.6449, 0.3912], ["S", "2i", 0.2258, 0.1431, 0.3865], ["S", "2i", 0.4207, 0.1283, 0.8397]]}}, "values": {"formation_energy_eV_per_atom": -0.652, "energy_above_hull_meV_per_atom": 0, "band_gap_eV": 1.99, "gap_is_direct": false, "least_direct_gap_eV": 2.05, "density_g_per_cm3": 5.78, "volume_Å3_per_atom": 29.53, "magnetic_order": "none", "formation_energy_with_spin_orbit_eV_per_atom": -0.655, "band_gap_with_spin_orbit_eV": 1.99, "least_direct_gap_with_spin_orbit_eV": 2.05, "dimensions_of_bonding": 3, "is_polar": false, "nearest_neighbours_Å": {"Hg–S": 2.35, "Sn–S": 2.39, "Fr–S": 3.62}, "neighbours": {"Fr": "11 S at 3.62 to 4.35 Å and 1 Hg at 4.16 Å", "Hg1": "2 S at 2.35 Å (180° apart) [2 more S at 3.29 Å]", "Hg2": "4 S (3 at 2.44 to 2.56 and 1 at 3.12 Å) [HgS₄, with angles of 86 to 132°]", "Sn": "4 S at 2.39 to 2.43 Å [SnS₄ tetrahedron, angles 103 to 113°]", "S1 and S2": "1 Hg at 2.35 to 2.51 Å, 1 Sn at 2.39 to 2.43 Å (Hg–S–Sn 90 to 93°) and 3 Fr at 3.65 to 4.20 Å", "S3": "1 Sn at 2.41 Å, 2 Hg at 2.56 and 3.12 Å and 2 Fr at 3.62 and 3.72 Å", "S4": "1 Sn at 2.40 Å, 1 Hg at 2.44 Å (Sn–S–Hg 104°) and 3 Fr (1 at 3.65, 1 at 3.73 and 1 at 4.35 Å)"}, "shortest_distances_of_other_pairs_Å": {"Hg–Sn": 3.46, "Hg–Hg": 3.68}, "lowest_mixture_of_other_formulas": [{"formula": "Fr2HgSn3S8", "space_group": "P2_12_12_1", "share_of_atoms": 0.467, "formation_energy_eV_per_atom": -0.737, "structure_is_by_analogy": true}, {"formula": "HgS", "space_group": "P3_221", "share_of_atoms": 0.333, "formation_energy_eV_per_atom": -0.242, "structure_is_from": "the Materials Project"}, {"formula": "Fr2SnS3", "space_group": "C2/m", "share_of_atoms": 0.2, "formation_energy_eV_per_atom": -1.114, "structure_is_by_analogy": true}], "energy_above_that_mixture_meV_per_atom": -5}, "notes_on_the_results": {"notes": ["Through its 2 S, Hg1 shares corners with 2 Sn. Through its 4 S, Hg2 shares edges with 1 Hg and 1 Sn, and corners with 2 Sn. Through its 4 S, Sn shares an edge with 1 Hg, and corners with 3 Hg. That count leaves out Fr.", "The formation energy is relative to bcc Fr (a calculated form, as the solid has never been made), solid Hg, grey Sn and orthorhombic S₈.", "The relaxed crystal is itself among the listed phases, one built by analogy with a form of Cs₂Hg₃Sn₂S₈.", "No moments survive from a start with parallel spins.", "The band gap is indirect, from the zone-boundary point k = (0, 0, 0.5) to Γ. The least direct gap lies at Γ. Here k is in the reciprocal axes of the conventional cell."]}, "run_times": {"relaxation_and_ground_state": ["The learned potential PET-MAD, first guess at the structure, which DFT may not use (15 atoms): 18 s on 4 vCPUs (AMD EPYC).", "r²SCAN+rVV10 single point, 2 runs (15 atoms): 19 s (100 k-points) and 35 s (24 k-points, spin-polarised) on 16 vCPUs.", "r²SCAN+rVV10 single point (15 atoms, 18 k-points): 47 s on 4 vCPUs (Intel Xeon).", "r²SCAN+rVV10 relaxation (15 atoms, 24 k-points, 9 steps): 66 s on 16 vCPUs (AMD EPYC).", "r²SCAN+rVV10 single point with band energies, 2 runs (15 atoms, 24 k-points): 11 s (bands at 14 k-points) and 35 s (bands at 106 k-points) on 16 vCPUs.", "r²SCAN+rVV10+SOC single point with band energies (15 atoms, 18 k-points, bands at 14 k-points): 2.6 min on 16 vCPUs (Intel Xeon).", "Together these used 90 vCPU-minutes."]}}